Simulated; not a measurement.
{"formula": "Li2FeSnO4", "space_group": "C2/c", "property": "Mössbauer parameters", "of": {"nucleus": "119Sn"}, "method": {"name": "r²SCAN", "program": "dft", "known_error": "In our tests its isomer shifts missed 27 measured ones by 0.12 mm/s on average, and its splittings were typically a quarter off, and too large for tin(II)."}, "notes": ["The parameters are for atoms at rest. Velocities are for the γ ray of 23.87 keV. They are calculated without the U, on the structure and in the magnetic order that r²SCAN+U gave. The splitting has the sign of eQVzz, for the excited level's tabulated quadrupole moment Q of −132 mb (Stone, IAEA, INDC(NDS)-0833, 2021).", "The hyperfine field rests on the calculated magnetic order, leaves out its orbital and dipolar parts, and isn't given as a value. At Sb in Pd₂MnSb it was 15% too large (Phys. Rev. C 13, OSTI 7362589).", "The isomer shift is against CaSnO₃ or SnO₂, from the density at the nucleus by a straight line that is fitted to the measured shifts of 27 sites. How well it ranks similar crystals hasn't been tested.", "Spin–orbit coupling is left out, which can move the gradients at and beside Sn. In our tests it moved some heavy elements' by next to nothing, and Bi's in Bi₂Se₃ by over half.", "The gradients are those of the magnetic state, whose order, uneven filling of the orbitals or slight distortion can give a site a gradient or an asymmetry that the structure's symmetry forbids.", "The remaining notes are on the crystal's structure and ground state.", "In our tests on oxides, the gap in r²SCAN with a U missed measured ones by 0.5 eV on average, and was about as often too wide as too narrow.", "r²SCAN+U can choose the wrong magnetic order, or give one to a crystal that really has none."], "caution": "The crystal's structure or ground state is in some doubt; see the notes after the results.", "structure": {"cell": {"a": 8.416, "b": 8.789, "c": 6.056, "beta": 133.19}, "sites": [["Li", "4a", 0, 0, 0], ["Li", "4c", 0.25, 0.25, 0], ["Fe", "4b", 0, 0.5, 0], ["Sn", "4d", 0.25, 0.25, 0.5], ["O", "8f", 0.0116, 0.2478, 0.0239], ["O", "8f", 0.2428, 0.4825, 0.498]], "relaxed_in": "r²SCAN+U (U = 2.5 eV on Fe)", "starting_structure": "a calculated one from the Materials Project"}, "values": {"sites": {"Sn": {"isomer_shift_mm_per_s": 0.35, "quadrupole_splitting_mm_per_s": 0.8, "Vzz_1e21_V_per_m2": -9.15, "asymmetry": 0.58, "Vzz_axis": "along b (towards a neighbouring O)", "contact_hyperfine_field_T": null}}}, "ground_state": {"method": "r²SCAN+U", "program": "dft", "energy_above_hull_meV_per_atom": 35, "magnetic_order": "antiferromagnetic"}, "notes_on_the_results": {"notes": ["At Sn the calculation gives a contact hyperfine field of zero.", "By Löwdin's projections, Sn's valence shell holds 0.86 s and 1.58 p electrons, of which the p orbital along the axis of Vzz holds 0.54 electrons, and the two across it 0.52 each on average. These counts move charge from anions to cations, so they compare only between sites with like neighbours, and to about 0.03 electron. In our tests an imbalance of under 0.2 electron followed the gradient poorly. In a few test crystals an s electron was worth about +3.6 mm/s of shift, and a p electron −0.4.", "The remaining notes are on the crystal's structure and ground state.", "The lowest calculated mixture of competing phases rests on the fitted energy of Fe, with which that metal's compounds are usually off by 0.1 eV for each of its atoms, and seldom by over 0.3. Alloys and other metal-rich compounds of Fe are left out in r²SCAN+U, and one of them might lower the mixture.", "The electrons with a U may settle in several states, and this is the lowest that a search found in this cell."]}, "run_times": {"this_property": ["r²SCAN single point, 3 runs (32 atoms, spin-polarised): from 31 s (36 k-points) to 2.0 min (108 k-points) on 16 vCPUs (Intel Xeon), summing to 4.5 min.", "r²SCAN single point with electric field gradients (32 atoms, 108 k-points, spin-polarised): 75 s on 16 vCPUs (Intel Xeon).", "Together these used 92 vCPU-minutes."]}}